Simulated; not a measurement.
{"formula": "Sr4GeP4", "space_group": "P4_2/nmc", "property": "electric field gradients and quadrupole couplings", "method": {"name": "r²SCAN+rVV10", "program": "dft", "known_error": "In our tests on 74 crystals, 83 quadrupole couplings of various elements lay typically 10% from the measured ones, and within 25% four times in five, though small ones can be far off."}, "notes": ["The gradients are for atoms at rest. Vzz is the tensor's principal value of largest size. A coupling is the size of eQVzz/h, for the isotope's tabulated quadrupole moment Q (Stone, IAEA, INDC(NDS)-0833, 2021)."], "caution": "The crystal's structure or ground state is in some doubt; see the notes after the results.", "structure": {"origin_choice": 2, "cell": {"a": 8.714, "c": 6.407}, "sites": [["Sr", "8g", 0.25, 0.0186, 0.5679], ["Ge", "2a", 0.75, 0.25, 0.75], ["P", "8g", 0.25, 0.5235, 0.0468]], "relaxed_in": "r²SCAN+rVV10", "starting_structure": "a calculated one from the Alexandria database"}, "values": {"sites": {"Sr": {"Vzz_1e21_V_per_m2": -3.0, "asymmetry": 0.64, "isotope": "87Sr", "quadrupole_coupling_size_MHz": 22.1, "highest_NQR_line_MHz": 3.56}, "Ge": {"Vzz_1e21_V_per_m2": 0.31, "asymmetry": 0.0, "Vzz_axis": "along c", "isotope": "73Ge", "quadrupole_coupling_size_MHz": 1.46, "highest_NQR_line_MHz": 0.244}, "P": {"Vzz_1e21_V_per_m2": 9.29, "asymmetry": 0.36}}}, "ground_state": {"method": "r²SCAN+rVV10", "program": "dft", "energy_above_hull_meV_per_atom": 31, "magnetic_order": "none"}, "notes_on_the_results": {"notes": ["By Löwdin's projections, Ge's p orbital along the axis of Vzz holds 0.83 electrons, and the two across it 0.83 each on average. These counts move charge from anions to cations, so they compare only between sites with like neighbours, and to about 0.03 electron. In our tests an imbalance of under 0.2 electron followed the gradient poorly.", "The remaining notes are on the crystal's structure and ground state.", "The crystal lies 31 meV per atom above another structure of this formula, one from the Materials Project in space group P-43n.", "At its size, the gap in r²SCAN+rVV10 is typically 20 to 40% too narrow, by our tests, and can be under half the real one."]}, "run_times": {"this_property": ["r²SCAN+rVV10 single point with electric field gradients (18 atoms, 72 k-points): 18 s on 4 vCPUs (AMD EPYC).", "r²SCAN+rVV10 single point (18 atoms, 72 k-points): 26 s on 4 vCPUs (AMD EPYC).", "Together these used 2.9 vCPU-minutes."]}}